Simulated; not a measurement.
{"series": "Responses to fields and strains: GaN with 8 X on cation sites and 8 Si on cation sites, in a cell of 48 formula units, as a film at 0% strain", "what_changes": "the element X", "about": "These values are gathered from the members' own records, and the series may have further members that aren't given here. A pair of members is compared in the methods that have both. The methods disagree on it if two put it in opposite orders, each by more than any stated margin, and it's otherwise too close to tell if one is within that margin. Signs are counted likewise. A percentage is null where the mean size is within the margin. Agreement between methods doesn't show that they're right.", "quantities": [{"quantity": "the wurtzite phase's static permittivity along c", "methods_and_checks": ["DFT, for one domain at 0 K, from structures that the learned potential PET-MAD proposed. Each functional has its own relaxations. Against measurements, the static permittivity of stress-free cells in r²SCAN+rVV10 had errors of +0 to +1% (2 values) in GaN."], "members": [{"member": "Mg", "r²SCAN+rVV10": 10.46, "r²SCAN": 10.56, "PBEsol": 11.14, "LDA": 10.71}, {"member": "Ca", "r²SCAN+rVV10": 11.9, "r²SCAN": 12.22, "PBEsol": 12.59, "LDA": 12.0}, {"member": "Zn", "r²SCAN+rVV10": 10.88, "r²SCAN": 10.99, "PBEsol": 11.59, "LDA": 11.1}], "agreement": {"margin": 0.05, "all methods": {"on_each_member's_sign": {"agree": 3, "disagree": 0}, "on_each_pair's_order": {"agree": 3, "disagree": 0}}, "r²SCAN against r²SCAN+rVV10": {"on_each_member's_sign": {"agree": 3, "disagree": 0}, "on_each_pair's_order": {"agree": 3, "disagree": 0}, "mean_difference": 0.177, "mean_absolute_difference_as_percent_of_the_mean_size": 1.6, "mean_absolute_difference_in_changes_between_members_as_percent_of_their_mean_size": 15.3}, "PBEsol against r²SCAN+rVV10": {"on_each_member's_sign": {"agree": 3, "disagree": 0}, "on_each_pair's_order": {"agree": 3, "disagree": 0}, "mean_difference": 0.693, "mean_absolute_difference_as_percent_of_the_mean_size": 6.3, "mean_absolute_difference_in_changes_between_members_as_percent_of_their_mean_size": 2.1}, "LDA against r²SCAN+rVV10": {"on_each_member's_sign": {"agree": 3, "disagree": 0}, "on_each_pair's_order": {"agree": 3, "disagree": 0}, "mean_difference": 0.19, "mean_absolute_difference_as_percent_of_the_mean_size": 1.7, "mean_absolute_difference_in_changes_between_members_as_percent_of_their_mean_size": 10.4}}}, {"quantity": "the wurtzite phase's e33, in C/m²", "methods_and_checks": ["DFT, for one domain at 0 K, from structures that the learned potential PET-MAD proposed. Each functional has its own relaxations. This quantity wasn't checked against measurements in GaN."], "members": [{"member": "Mg", "r²SCAN+rVV10": 0.92, "r²SCAN": 0.85, "PBEsol": 0.9, "LDA": 0.97}, {"member": "Ca", "r²SCAN+rVV10": 0.74, "r²SCAN": 0.59, "PBEsol": 0.76, "LDA": 0.9}, {"member": "Zn", "r²SCAN+rVV10": 0.74, "r²SCAN": 0.67, "PBEsol": 0.72, "LDA": 0.79}], "agreement": {"margin": 0.015, "all methods": {"on_each_member's_sign": {"agree": 3, "disagree": 0}, "on_each_pair's_order": {"agree": 2, "disagree": 1}}, "r²SCAN against r²SCAN+rVV10": {"on_each_member's_sign": {"agree": 3, "disagree": 0}, "on_each_pair's_order": {"agree": 2, "disagree": 0, "too_close_to_tell": 1}, "mean_difference": -0.0967, "mean_absolute_difference_as_percent_of_the_mean_size": 12.1, "mean_absolute_difference_in_changes_between_members_as_percent_of_their_mean_size": 44.4}, "PBEsol against r²SCAN+rVV10": {"on_each_member's_sign": {"agree": 3, "disagree": 0}, "on_each_pair's_order": {"agree": 2, "disagree": 0, "too_close_to_tell": 1}, "mean_difference": -0.00667, "mean_absolute_difference_as_percent_of_the_mean_size": 2.5, "mean_absolute_difference_in_changes_between_members_as_percent_of_their_mean_size": 22.2}, "LDA against r²SCAN+rVV10": {"on_each_member's_sign": {"agree": 3, "disagree": 0}, "on_each_pair's_order": {"agree": 2, "disagree": 0, "too_close_to_tell": 1}, "mean_difference": 0.0867, "mean_absolute_difference_as_percent_of_the_mean_size": 10.8, "mean_absolute_difference_in_changes_between_members_as_percent_of_their_mean_size": 61.1}}}, {"quantity": "the wurtzite phase's d33 with its plane clamped, in pm/V", "methods_and_checks": ["DFT, for one domain at 0 K, from structures that the learned potential PET-MAD proposed. Each functional has its own relaxations. This quantity wasn't checked against measurements in GaN."], "members": [{"member": "Mg", "r²SCAN+rVV10": 2.55, "r²SCAN": 2.39, "PBEsol": 2.67, "LDA": 2.69}, {"member": "Ca", "r²SCAN+rVV10": 2.56, "r²SCAN": 2.07, "PBEsol": 2.8, "LDA": 3.06}, {"member": "Zn", "r²SCAN+rVV10": 1.88, "r²SCAN": 1.72, "PBEsol": 1.93, "LDA": 1.96}], "agreement": {"margin": 0.05, "all methods": {"on_each_member's_sign": {"agree": 3, "disagree": 0}, "on_each_pair's_order": {"agree": 2, "disagree": 1}}, "r²SCAN against r²SCAN+rVV10": {"on_each_member's_sign": {"agree": 3, "disagree": 0}, "on_each_pair's_order": {"agree": 2, "disagree": 0, "too_close_to_tell": 1}, "mean_difference": -0.27, "mean_absolute_difference_as_percent_of_the_mean_size": 11.6, "mean_absolute_difference_in_changes_between_members_as_percent_of_their_mean_size": 48.5}, "PBEsol against r²SCAN+rVV10": {"on_each_member's_sign": {"agree": 3, "disagree": 0}, "on_each_pair's_order": {"agree": 2, "disagree": 0, "too_close_to_tell": 1}, "mean_difference": 0.137, "mean_absolute_difference_as_percent_of_the_mean_size": 5.9, "mean_absolute_difference_in_changes_between_members_as_percent_of_their_mean_size": 27.9}, "LDA against r²SCAN+rVV10": {"on_each_member's_sign": {"agree": 3, "disagree": 0}, "on_each_pair's_order": {"agree": 2, "disagree": 0, "too_close_to_tell": 1}, "mean_difference": 0.24, "mean_absolute_difference_as_percent_of_the_mean_size": 10.3, "mean_absolute_difference_in_changes_between_members_as_percent_of_their_mean_size": 61.8}}}, {"quantity": "the wurtzite phase's thickness coupling kt², in %", "methods_and_checks": ["DFT, for one domain at 0 K, from structures that the learned potential PET-MAD proposed. Each functional has its own relaxations. This quantity wasn't checked against measurements in GaN."], "members": [{"member": "Mg", "r²SCAN+rVV10": 2.5, "r²SCAN": 2.1, "PBEsol": 2.4, "LDA": 2.7}, {"member": "Ca", "r²SCAN+rVV10": 1.8, "r²SCAN": 1.1, "PBEsol": 1.9, "LDA": 2.5}, {"member": "Zn", "r²SCAN+rVV10": 1.4, "r²SCAN": 1.2, "PBEsol": 1.3, "LDA": 1.5}], "agreement": {"margin": 0.15, "all methods": {"on_each_member's_sign": {"agree": 3, "disagree": 0}, "on_each_pair's_order": {"agree": 2, "disagree": 0, "too_close_to_tell": 1}}, "r²SCAN against r²SCAN+rVV10": {"on_each_member's_sign": {"agree": 3, "disagree": 0}, "on_each_pair's_order": {"agree": 2, "disagree": 0, "too_close_to_tell": 1}, "mean_difference": -0.433, "mean_absolute_difference_as_percent_of_the_mean_size": 22.8, "mean_absolute_difference_in_changes_between_members_as_percent_of_their_mean_size": 45.5}, "PBEsol against r²SCAN+rVV10": {"on_each_member's_sign": {"agree": 3, "disagree": 0}, "on_each_pair's_order": {"agree": 3, "disagree": 0}, "mean_difference": -0.0333, "mean_absolute_difference_as_percent_of_the_mean_size": 5.3, "mean_absolute_difference_in_changes_between_members_as_percent_of_their_mean_size": 18.2}, "LDA against r²SCAN+rVV10": {"on_each_member's_sign": {"agree": 3, "disagree": 0}, "on_each_pair's_order": {"agree": 3, "disagree": 0}, "mean_difference": 0.333, "mean_absolute_difference_as_percent_of_the_mean_size": 17.5, "mean_absolute_difference_in_changes_between_members_as_percent_of_their_mean_size": 54.5}}}, {"quantity": "the wurtzite phase's C33, in GPa", "methods_and_checks": ["DFT, for one domain at 0 K, from structures that the learned potential PET-MAD proposed. Each functional has its own relaxations. Against measurements, the stiffness of stress-free cells in r²SCAN+rVV10 had errors of −2 to +5% (5 values) in GaN."], "members": [{"member": "Mg", "r²SCAN+rVV10": 360.0, "r²SCAN": 356.0, "PBEsol": 339.0, "LDA": 362.0}, {"member": "Ca", "r²SCAN+rVV10": 289.0, "r²SCAN": 282.0, "PBEsol": 273.0, "LDA": 293.0}, {"member": "Zn", "r²SCAN+rVV10": 395.0, "r²SCAN": 389.0, "PBEsol": 374.0, "LDA": 402.0}], "agreement": {"margin": 1.5, "all methods": {"on_each_member's_sign": {"agree": 3, "disagree": 0}, "on_each_pair's_order": {"agree": 3, "disagree": 0}}, "r²SCAN against r²SCAN+rVV10": {"on_each_member's_sign": {"agree": 3, "disagree": 0}, "on_each_pair's_order": {"agree": 3, "disagree": 0}, "mean_difference": -5.67, "mean_absolute_difference_as_percent_of_the_mean_size": 1.6, "mean_absolute_difference_in_changes_between_members_as_percent_of_their_mean_size": 2.8}, "PBEsol against r²SCAN+rVV10": {"on_each_member's_sign": {"agree": 3, "disagree": 0}, "on_each_pair's_order": {"agree": 3, "disagree": 0}, "mean_difference": -19.3, "mean_absolute_difference_as_percent_of_the_mean_size": 5.6, "mean_absolute_difference_in_changes_between_members_as_percent_of_their_mean_size": 4.7}, "LDA against r²SCAN+rVV10": {"on_each_member's_sign": {"agree": 3, "disagree": 0}, "on_each_pair's_order": {"agree": 3, "disagree": 0}, "mean_difference": 4.33, "mean_absolute_difference_as_percent_of_the_mean_size": 1.2, "mean_absolute_difference_in_changes_between_members_as_percent_of_their_mean_size": 4.7}}}]}